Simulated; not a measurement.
{"formula": "Rb2PtCl6", "space_group": "Fm-3m", "property": "point defect", "of": {"defect": "Cl vacancy"}, "method": {"name": "r²SCAN+rVV10 supercell at one k-point, searched from several starting structures in PBEsol, corrected for its size, and set against HSE06's band edges", "program": "VASP 6.6.1, with our DFT code for the band edges and the permittivity, and pydefect 0.10.1 for the correction", "known_error": "Seven anion vacancies' levels were 0.6 eV from measured ones on average; formation energies were 0.5 eV off for Schottky and Frenkel pairs, nearly all in halides, and a like calculation of neutral oxygen vacancies was 0.8 eV off."}, "notes": ["Charges from +1 to −1 were calculated, in a supercell of 54 atoms whose images lie 12.0 Å apart. There, at one mean-value k-point, away from Γ, VASP relaxed five defect structures with PBEsol, and then, with r²SCAN+rVV10, the best at each charge that the defect held. A relaxation stops, often at its first step in the second functional, once it is predicted to gain under 4 meV more in the first or 8 meV in the second, and that gain is counted. One that runs out of steps may have up to 50 meV left. The size correction (after Kumagai and Oba) uses a static permittivity of 5.4.", "The remaining notes are on the crystal's structure and ground state.", "In our tests on compounds of Rh, Ir, Pd, Pt or Au with oxygen or a halogen, the gap in r²SCAN+rVV10 was typically 30 to 50% narrower than HSE06's, which may itself be too wide.", "With spin–orbit coupling a gap in r²SCAN+rVV10 is usually too narrow, so it needn't be nearer the real one than the gap without."], "caution": "Some of these results are doubtful; see the notes after them.", "values": {"host_band_gap_eV": 3.15, "stable_charges": [1, 0, -1], "transition_levels": [{"charges": "+1/0", "above_valence_band_eV": 1.09, "below_conduction_band_eV": 2.06}, {"charges": "0/-1", "above_valence_band_eV": 2.95, "below_conduction_band_eV": 0.21}], "formation_energy_with_fermi_level_at_valence_band_top_eV": {"+1": -0.29, "0": 0.8, "-1": 3.75}, "formation_energy_with_fermi_level_in_mid_gap_eV": 0.8, "growth_for_these_energies": {"favours_the_defect": "most", "chemical_potentials_from_elements_at_0_K_eV": {"Cl": -1.22}, "in_equilibrium_with": ["elemental Pt", "solid RbCl from the Materials Project"]}, "opposite_growth": {"chemical_potentials_from_elements_at_0_K_eV": {"Cl": -1.2}, "in_equilibrium_with": ["Cl₂ gas at 1000 K and 1 bar"], "adds_to_formation_energy_eV": 0.02}, "unpaired_electrons": {"+1": 0, "0": 1, "-1": 0}, "capture_of_a_carrier": {"charge_before": 1, "captures": "electron", "zero_phonon_line_eV": 2.06, "relaxation_energy_eV": 0.65, "mean_phonon_energy_meV": 35, "huang_rhys_factor": 18.7, "classical_barrier_to_nonradiative_capture_eV": 0.78, "emission_peak_if_radiative_eV": 1.42, "emission_width_at_300_K_eV": 0.46}}, "structure": {"cell": {"a": 9.824}, "sites": [["Rb", "8c", 0.25, 0.25, 0.25], ["Pt", "4a", 0, 0, 0], ["Cl", "24e", 0.2374, 0, 0]], "relaxed_in": "r²SCAN+rVV10", "starting_structure": "a measured one from the Crystallography Open Database"}, "ground_state": {"method": "r²SCAN+rVV10", "program": "our DFT code", "energy_above_hull_meV_per_atom": 0, "magnetic_order": "none"}, "notes_on_the_results": {"notes": ["Aligned by the mean electrostatic potential, HSE06's valence-band top lies 0.74 eV below r²SCAN+rVV10's, and its conduction-band bottom 0.41 eV above r²SCAN+rVV10's, whose gap is 2.01 eV with the supercell's settings. These values leave out spin–orbit coupling, which narrows the ground state's gap by 0.14 eV. Unless it is said below, a deep level stays put while those edges move, so its depth changes by that edge's shift.", "At a charge of +1, its nearest Pt (at first 2.33 Å away) moves about 0.1 Å outwards. At a charge of 0, with one unpaired electron and 92% of the atoms' spin on one Pt and one Cl, its nearest Pt (at first 2.33 Å away) moves about 0.05 Å inwards. At a charge of −1, its nearest Pt (at first 2.33 Å away) moves about 0.25 Å inwards.", "At a charge of +1 the defect can capture an electron from the conduction-band bottom, which frees 2.06 eV. The atoms then move, by 4.2 amu^½ Å in mass-weighted distance, and give 0.65 eV to phonons, so the emission peaks at 1.42 eV. Of that relaxation, 0.21 eV is the correction for the cell's size, mostly for the ions' polarisation beyond it. The motion and its forces are only those within the cell. By the forces that set off that motion, the phonons' mean energy is 35 meV, and so the Huang–Rhys factor is 19. That makes the band 0.35 eV wide at half its height in the cold, and 0.46 eV at 300 K. The two states' parabolas cross 0.78 eV up, which is the classical barrier to capture without light. Any error in HSE06's gap passes into these energies. Stiff modes rule the phonons' mean energy, so the Huang–Rhys factor is a lower bound. The electron is taken from its band's edge, though by this method it first traps itself in this crystal, by 0.26 eV, which would lower the zero-phonon line by as much. In our tests in GaN, this method's emission peaks were 0.15 to 0.9 eV too low.", "Cl₂ is taken as no richer than at 1000 K and 1 bar, and all else is at 0 K. With the Fermi level less than 0.29 eV above the valence-band top its energy is below zero, so it would form until it had pushed the Fermi level back.", "The level (0/−1) lies inside r²SCAN's own conduction band, and would leave the gap if it moved with that edge to HSE06's. By this method, the last electron at a charge of −1 is bound hardly more deeply, if at all, than one that traps itself in the perfect crystal, which gains 0.26 eV with its self-interaction avoided. So it may belong or pass to the host, and that charge may not be stable. In such a compound of Pt, HSE06's gap may be too wide as well as too narrow, and the levels' depths err with it. The edges' error also passes into the formation energies of charged states, and of those with a shallow or localised carrier."]}, "run_times": {"this_property": ["Our DFT code, r²SCAN single point, 2 runs (9 atoms): 5 s (4×4×4 k-mesh) and 9 s (6×6×6 k-mesh) on 4 vCPUs (AMD EPYC).", "Our DFT code, r²SCAN single point with band energies, 2 runs (9 atoms, 4×4×4 k-mesh): 6 s (bands at 3 k-points) and 9 s (bands at 20 k-points) on 4 vCPUs (AMD EPYC).", "Our DFT code, HSE06 single point (9 atoms, 4×4×4 k-mesh): 18 s on 16 vCPUs (AMD EPYC).", "Our DFT code, r²SCAN single point with band energies (9 atoms, 5×5×5 k-mesh, bands at 4 k-points): 9 s on 4 vCPUs (AMD EPYC).", "Our DFT code, r²SCAN DFPT Γ-point phonons, permittivity and Born charges with their ground state (9 atoms, 4×4×4 k-mesh, further k-points of its own for the field's response): 18 s on 16 vCPUs (AMD EPYC).", "pydefect, finite-size charge corrections, 5 runs: 2 to 3 s each on 4 vCPUs (AMD EPYC), summing to 12 s.", "Its runs, timed or not, include those on the perfect crystal, and any on an element, but not those behind its hull of competing phases."]}}